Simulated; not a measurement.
{"subject": "A step of wet etching: the Si–Si bond of Si(OH)₃–Si(OH)₃, attacked in water by F⁻, with 3 further water molecules", "context": "The cluster is a free molecule that stands for one site of silicon, with no lattice to hold it. The etchant is met in ammonium fluoride and buffered HF. Clusters and etchants are crossed systematically, so this needn't be a workable etch, and one step's rate isn't a film's etch rate.", "cluster_smiles": "O[Si:1](O)(O)[Si:2](O)(O)O", "etchant_smiles": "[F-:3]", "numbered_atoms": "1 is the centre, 2 leaves it, and 3 or an atom like it attacks. Protons on N, O, S and halogens are free to move, so the names are of the starting forms.", "total_charge": -1, "method": {"search": "A learned potential (OrbMol-v2), with a correction for the solvent that we fitted to DFT, searched at random for the complexes, intermediates and saddles, with protons passing directly or by way of the other molecules. It kept only paths on which the named etchant breaks the named bond, though a water may bind the centre too, and which leave the cluster's other bonds whole. So an attack by another of the molecules, on another bond or on a capping group may be faster. Most of that search ran on a quicker network that we taught to copy the potential, which then refined the lowest. All structures are closed shells, so no path by way of radicals, or of the solid's own electrons and holes, was searched.", "structures_and_vibrations": "B3LYP-D4 in PySCF, in a C-PCM continuum of water with SMD's radii (but at least 2 Å for metals), then converged the lowest candidates, followed each saddle downhill to both its ends by relaxations in short steps, and gave the vibrations, by differences of its forces. Its basis is def2-SVP on H to F, and def2-TZVP on heavier atoms without the main groups' f functions, with diffuse functions on N, chalcogens and halogens. Every structure, vibration and energy here is from DFT or beyond. ", "energies": "Final energies are single points by PySCF, in the def2-TZVPD basis with density fitting, in SMD's continuum of water at 25 °C, with SMD18's radii for Br and I and at least 2 Å for each metal. Elements past Kr have def2's scalar-relativistic core potentials, and there is no other relativity, no spin–orbit coupling and no counterpoise correction. The second continuum is C-PCM, with 1.2 times the van der Waals radii (1.32 Å for H, and at least 2.4 Å for metals) and no surface tensions. The values in a vacuum are on the same structures. There most ions with two or more negative charges don't bind their last electrons, which only the basis holds in. CCSD(T) is a composite estimate of its basis limit in a vacuum, with ωB97M-V's solvation energy added: Hartree–Fock in quadruple zeta, MP2's correlation extrapolated from triple and quadruple zeta (both by PySCF), and Psi4's DLPNO-CCSD(T) less its local MP2 in triple zeta, with its normal cut-offs, but for a tight one on pairs and looser ones on triples. The bases are jun-cc-pV(n+d)Z for H, B to F and Al to Cl, cc-pwCVnZ for the d block, and aug-cc-pwCVnZ less its highest diffuse shell for the heavier p block, with core potentials from Cu on. The d block's outer cores and the heavier p block's d shells are correlated, and other cores are frozen. On 14 small reactions of ours, the local approximation was 0.014 eV (0.6% of their mean size) from canonical CCSD(T) on average, and at most 0.04 eV (3%), and bound every complex a little too weakly.", "charges_and_bond_orders": "Charges, Wiberg's bond orders (both in intrinsic atomic orbitals) and frontier levels are ωB97M-V's in SMD. Atoms are numbered by their lines in that point's own structure, and angles are in degrees.", "free_energies": "A free energy adds to each method's energy the zero-point and thermal terms of a rigid rotor and harmonic oscillator, with Grimme's free-rotor entropy for soft modes, at 1 mol/L. Each state is the lowest arrangement that was found for it, with no symmetry number or entropy of conformers, so values are for one bond. Changes of conformer and of hydrogen bonds, the moves of protons away from an intermediate's centre or within the reactants' and products' complexes, and a metal's uptake of water are all taken to be fast.", "barriers_and_rates": "The barrier is the largest rise in free energy along the path, from the separate reactants, their complex, or any intermediate that is reached before that rise's top. B3LYP-D4, with estimated thermal terms, judges which minima off the path are so reached. But where such a minimum seemed deep enough to raise the barrier, and its way in lay within about 30 kJ/mol of that top, ωB97M-V at 25 °C settles it for all methods. Every method's barrier is along the path that is lowest by ωB97M-V, which needn't be its own lowest. Rates are Eyring's, with no tunnelling or recrossing. The continuum is that of pure water at 25 °C at every temperature, which is a rough stand-in for a hot or concentrated bath, and its own entropy is counted in the energy. Bringing molecules together costs a gas's entropy here, so a barrier from the separate reactants probably grows too fast with temperature, by roughly 15 kJ/mol in 100 K, and these rates give no reliable activation energy."}, "known_errors": "These calculations missed their check against measurements, in every method. On 31 measured rates of molecules in water, ωB97M-V's barriers are 13 kJ/mol (17%) off on average, which is over a hundredfold in rate. It orders 49 of 53 clearly different pairs of molecules' rates rightly, but its differences are about as far off as the measured ones are large. Against 19 etch rates of Si, Ge and their compounds, each taken as one site's barrier, it's 27 kJ/mol (30%) off, and orders only 16 of 21 clear pairs rightly, so it doesn't predict selectivities. Its 22 activation energies are 30 kJ/mol (51%) too low on average. No molecule tested an oxidation, fluoride's attack on Si, or any bond of Si or Ge but Si–O, and nothing tested HfO₂, ZrO₂, a low-k film or any III–V compound but AlN. For Si–Si and Si–H bonds, ωB97M-V's barriers are 4 kJ/mol (5%) off on average against five etch rates of silicon, in baths with no oxidant. In our own tests, three new searches in place of the one, with an earlier and less thorough way of following them up, moved 102 barriers by 4 kJ/mol (6%) on average, 13 of them by over 10, and by at most 26. Converging and vibrating the structures again in a triple-zeta basis on every atom moved 21 smaller cases' barriers by 1.2 kJ/mol (1.4%) on average, and by at most 4. The forces leave out the grid's response. Adding it, on a finer grid, moved 34 structures' free energies by 0.3 kJ/mol on average (0.4% of a typical barrier), and by at most 3.", "separate_reactants": {"about": "The zero of every level is the cluster alone at 1 mol/L, and the etchant together with its waters at 1 mol/L, each in the continuum.", "cluster": {"centre": "Si2", "centre's_charge": 1.48, "centre's_neighbours": [{"atoms": "Si2–Si5", "group": "Si(O)(O)(O), which leaves", "length_ang": 2.336, "bond_order": 0.81, "charge": 1.48}, {"atoms": "Si2–O1", "group": "OH", "length_ang": 1.647, "bond_order": 0.73, "charge": -0.92, "hydrogen_bonds_accepted": 0, "angle_from_the_leaving_atom": 113}, {"atoms": "Si2–O3", "group": "OH", "length_ang": 1.648, "bond_order": 0.73, "charge": -0.92, "hydrogen_bonds_accepted": 0, "angle_from_the_leaving_atom": 114}, {"atoms": "Si2–O4", "group": "OH", "length_ang": 1.647, "bond_order": 0.76, "charge": -0.91, "hydrogen_bonds_accepted": 0, "angle_from_the_leaving_atom": 105}], "highest_filled_eV": -10.017, "lowest_empty_eV": 0.655, "imaginary_modes_counted_as_real_per_cm": ["21i"]}, "etchant_with_its_waters": {"molecules": "F⁻ + 3 H₂O", "highest_filled_eV": -11.043, "imaginary_modes_counted_as_real_per_cm": ["44i"]}}, "mechanism": "associative: the centre takes a new group, and the bond breaks afterwards", "lowest_path_found": [{"point": "the reactants' complex", "molecules": "Si₂H₆O₆ + F⁻ + 3 H₂O", "free_energy_at_25_C_kJ_per_mol": {"ωB97M-V": 2.5, "PBE0-D3(BJ)": -6.4, "r²SCAN-D4": -12.0, "LC-ωPBE-D3(BJ)": 6.8, "ωB97M-V in C-PCM": -5.7}, "energy_without_thermal_terms_by_ωB97M-V_kJ_per_mol": -81.9, "centre": "Si2", "centre's_charge": 1.45, "centre's_neighbours": [{"atoms": "Si2–Si5", "group": "Si(O)(O)(O), which leaves", "length_ang": 2.354, "bond_order": 0.79, "charge": 1.45}, {"atoms": "Si2–O1", "group": "OH", "length_ang": 1.646, "bond_order": 0.74, "charge": -0.95, "hydrogen_bonds_accepted": 0, "angle_from_the_leaving_atom": 112}, {"atoms": "Si2–O3", "group": "OH", "length_ang": 1.642, "bond_order": 0.74, "charge": -0.95, "hydrogen_bonds_accepted": 0, "angle_from_the_leaving_atom": 112}, {"atoms": "Si2–O4", "group": "OH", "length_ang": 1.656, "bond_order": 0.72, "charge": -0.92, "hydrogen_bonds_accepted": 0, "angle_from_the_leaving_atom": 112}]}, {"point": "saddle 1", "what": "Between the two ends of its descents, Si2–F9 forms.", "unstable_mode_per_cm": "105i", "that_mode_mostly_changes": ["Si2–F9"], "free_energy_at_25_C_kJ_per_mol": {"ωB97M-V": 24.2, "PBE0-D3(BJ)": 30.7, "r²SCAN-D4": 21.3, "LC-ωPBE-D3(BJ)": 35.7, "ωB97M-V in C-PCM": 17.4}, "energy_without_thermal_terms_by_ωB97M-V_kJ_per_mol": -64.6, "centre": "Si2", "centre's_charge": 1.43, "centre's_neighbours": [{"atoms": "Si2–Si5", "group": "Si(O)(O)(O), which leaves", "length_ang": 2.327, "bond_order": 0.8, "charge": 1.45}, {"atoms": "Si2–O1", "group": "OH", "length_ang": 1.669, "bond_order": 0.7, "charge": -0.93, "hydrogen_bonds_accepted": 0, "angle_from_the_leaving_atom": 119}, {"atoms": "Si2–O3", "group": "OH", "length_ang": 1.67, "bond_order": 0.7, "charge": -0.92, "hydrogen_bonds_accepted": 0, "angle_from_the_leaving_atom": 119}, {"atoms": "Si2–O4", "group": "OH", "length_ang": 1.706, "bond_order": 0.63, "charge": -0.9, "hydrogen_bonds_accepted": 1, "angle_from_the_leaving_atom": 101}, {"atoms": "Si2–F9", "group": "F", "length_ang": 2.149, "bond_order": 0.23, "charge": -0.69, "hydrogen_bonds_accepted": 1, "angle_from_the_leaving_atom": 76}]}, {"point": "intermediate 1", "what": "an adduct", "molecules": "Si₂H₆O₆F⁻ + 3 H₂O", "free_energy_at_25_C_kJ_per_mol": {"ωB97M-V": 18.5, "PBE0-D3(BJ)": 23.1, "r²SCAN-D4": 14.0, "LC-ωPBE-D3(BJ)": 29.8, "ωB97M-V in C-PCM": 13.0}, "energy_without_thermal_terms_by_ωB97M-V_kJ_per_mol": -70.3, "centre": "Si2", "centre's_charge": 1.44, "centre's_neighbours": [{"atoms": "Si2–Si5", "group": "Si(O)(O)(O), which leaves", "length_ang": 2.359, "bond_order": 0.79, "charge": 1.43}, {"atoms": "Si2–O1", "group": "OH", "length_ang": 1.705, "bond_order": 0.65, "charge": -0.9, "hydrogen_bonds_accepted": 1, "angle_from_the_leaving_atom": 119}, {"atoms": "Si2–O3", "group": "OH", "length_ang": 1.687, "bond_order": 0.69, "charge": -0.92, "hydrogen_bonds_accepted": 0, "angle_from_the_leaving_atom": 123}, {"atoms": "Si2–O4", "group": "OH", "length_ang": 1.768, "bond_order": 0.56, "charge": -0.91, "hydrogen_bonds_accepted": 1, "angle_from_the_leaving_atom": 94}, {"atoms": "Si2–F9", "group": "F", "length_ang": 1.818, "bond_order": 0.39, "charge": -0.64, "hydrogen_bonds_accepted": 1, "angle_from_the_leaving_atom": 87}]}, {"point": "saddle 2", "what": "Between the two ends of its descents, Si2–Si5 breaks.", "unstable_mode_per_cm": "118i", "that_mode_mostly_changes": ["Si2–Si5"], "free_energy_at_25_C_kJ_per_mol": {"ωB97M-V": 61.9, "PBE0-D3(BJ)": 71.2, "r²SCAN-D4": 65.0, "LC-ωPBE-D3(BJ)": 92.3, "ωB97M-V in C-PCM": 52.0}, "energy_without_thermal_terms_by_ωB97M-V_kJ_per_mol": -26.5, "centre": "Si2", "centre's_charge": 1.83, "centre's_neighbours": [{"atoms": "Si2–Si5", "group": "Si(O)(O)(O), which leaves", "length_ang": 3.043, "bond_order": 0.31, "charge": 0.98}, {"atoms": "Si2–O1", "group": "OH", "length_ang": 1.66, "bond_order": 0.7, "charge": -0.89, "hydrogen_bonds_accepted": 1, "angle_from_the_leaving_atom": 77}, {"atoms": "Si2–O3", "group": "OH", "length_ang": 1.635, "bond_order": 0.76, "charge": -0.93, "hydrogen_bonds_accepted": 0, "angle_from_the_leaving_atom": 90}, {"atoms": "Si2–O4", "group": "OH", "length_ang": 1.654, "bond_order": 0.73, "charge": -0.92, "hydrogen_bonds_accepted": 0, "angle_from_the_leaving_atom": 85}, {"atoms": "Si2–F9", "group": "F", "length_ang": 1.647, "bond_order": 0.55, "charge": -0.63, "hydrogen_bonds_accepted": 0, "angle_from_the_leaving_atom": 172}]}, {"point": "intermediate 2", "what": "an intermediate with the bond broken and a new group on the centre", "molecules": "SiH₃O₃F + SiH₃O₃⁻ + 3 H₂O", "free_energy_at_25_C_kJ_per_mol": {"ωB97M-V": 33.5, "PBE0-D3(BJ)": 44.6, "r²SCAN-D4": 35.1, "LC-ωPBE-D3(BJ)": 70.7, "ωB97M-V in C-PCM": 19.8}, "energy_without_thermal_terms_by_ωB97M-V_kJ_per_mol": -57.7, "centre": "Si2", "centre's_charge": 1.98, "centre's_neighbours": [{"atoms": "Si2–Si5", "group": "Si(O)(O)(O), which leaves", "length_ang": 4.724, "bond_order": 0, "charge": 0.81}, {"atoms": "Si2–O1", "group": "OH", "length_ang": 1.62, "bond_order": 0.79, "charge": -0.95, "hydrogen_bonds_accepted": 0, "angle_from_the_leaving_atom": 97}, {"atoms": "Si2–O3", "group": "OH", "length_ang": 1.629, "bond_order": 0.76, "charge": -0.93, "hydrogen_bonds_accepted": 1, "angle_from_the_leaving_atom": 78}, {"atoms": "Si2–O4", "group": "OH", "length_ang": 1.62, "bond_order": 0.79, "charge": -0.95, "hydrogen_bonds_accepted": 0, "angle_from_the_leaving_atom": 50}, {"atoms": "Si2–F9", "group": "F", "length_ang": 1.615, "bond_order": 0.61, "charge": -0.6, "hydrogen_bonds_accepted": 0, "angle_from_the_leaving_atom": 154}]}, {"point": "saddle 3", "what": "Between the two ends of its descents, H13 moves from O1 to Si5.", "unstable_mode_per_cm": "794i", "that_mode_mostly_changes": ["Si5–H13", "O1–H13"], "free_energy_at_25_C_kJ_per_mol": {"ωB97M-V": 31.8, "PBE0-D3(BJ)": 34.6, "r²SCAN-D4": 22.3, "LC-ωPBE-D3(BJ)": 58.3, "ωB97M-V in C-PCM": 22.5}, "energy_without_thermal_terms_by_ωB97M-V_kJ_per_mol": -41.4, "note": "By ωB97M-V, with the thermal terms, it lies under a neighbouring minimum, and so is no barrier from that side.", "centre": "Si2", "centre's_charge": 1.96, "centre's_neighbours": [{"atoms": "Si2–Si5", "group": "Si(O)(O)(O), which leaves", "length_ang": 3.851, "bond_order": 0, "charge": 1.1}, {"atoms": "Si2–O1", "group": "OH", "length_ang": 1.605, "bond_order": 0.86, "charge": -1.02, "hydrogen_bonds_accepted": 0, "angle_from_the_leaving_atom": 49}, {"atoms": "Si2–O3", "group": "OH", "length_ang": 1.64, "bond_order": 0.73, "charge": -0.92, "hydrogen_bonds_accepted": 1, "angle_from_the_leaving_atom": 77}, {"atoms": "Si2–O4", "group": "OH", "length_ang": 1.628, "bond_order": 0.77, "charge": -0.95, "hydrogen_bonds_accepted": 0, "angle_from_the_leaving_atom": 99}, {"atoms": "Si2–F9", "group": "F", "length_ang": 1.621, "bond_order": 0.6, "charge": -0.6, "hydrogen_bonds_accepted": 0, "angle_from_the_leaving_atom": 155}], "other_changing_bonds": [{"atoms": "O1–H13", "length_ang": 1.155, "bond_order": 0.43}, {"atoms": "Si5–H13", "length_ang": 1.917, "bond_order": 0.45}]}, {"point": "the products' complex", "molecules": "SiH₂O₃F⁻ + SiH₄O₃ + 3 H₂O", "free_energy_at_25_C_kJ_per_mol": {"ωB97M-V": -121.6, "PBE0-D3(BJ)": -109.0, "r²SCAN-D4": -129.3, "LC-ωPBE-D3(BJ)": -101.3, "ωB97M-V in C-PCM": -134.3}, "energy_without_thermal_terms_by_ωB97M-V_kJ_per_mol": -202.5, "centre": "Si2", "centre's_charge": 1.94, "centre's_neighbours": [{"atoms": "Si2–Si5", "group": "SiH(O)(O)(O), which leaves", "length_ang": 4.057, "bond_order": 0, "charge": 1.66}, {"atoms": "Si2–O1", "group": "OH", "length_ang": 1.662, "bond_order": 0.68, "charge": -0.89, "hydrogen_bonds_accepted": 1}, {"atoms": "Si2–O3", "group": "OH", "length_ang": 1.637, "bond_order": 0.74, "charge": -0.94, "hydrogen_bonds_accepted": 0}, {"atoms": "Si2–O4", "group": "O", "length_ang": 1.579, "bond_order": 0.96, "charge": -1.05, "hydrogen_bonds_accepted": 3}, {"atoms": "Si2–F9", "group": "F", "length_ang": 1.622, "bond_order": 0.6, "charge": -0.6, "hydrogen_bonds_accepted": 0}], "imaginary_modes_counted_as_real_per_cm": ["6i"]}], "barrier": {"at_25_C_kJ_per_mol": {"ωB97M-V": 61.9, "PBE0-D3(BJ)": 77.6, "r²SCAN-D4": 77.0, "LC-ωPBE-D3(BJ)": 92.3, "ωB97M-V in C-PCM": 57.7}, "range_over_the_methods_kJ_per_mol": 34.6, "that_range_as_percent_of_ωB97M-V's_barrier": 56, "by_ωB97M-V_it_runs": "from the separate reactants to saddle 2", "its_parts_by_ωB97M-V_kJ_per_mol": {"energy_in_a_vacuum": -129.4, "the_continuum": 102.8, "zero_point_energy": 21.6, "thermal_enthalpy": -8.6, "minus_T_times_entropy": 75.5}, "the_same_rise_by_the_structures'_B3LYP-D4_kJ_per_mol": 85.1}, "rates": [{"celsius": 25, "barrier_by_ωB97M-V_kJ_per_mol": 61.9, "log10_of_the_rate_per_second_with_1_mol_per_L_of_etchant": {"ωB97M-V": 1.9, "PBE0-D3(BJ)": -0.8, "r²SCAN-D4": -0.7, "LC-ωPBE-D3(BJ)": -3.4, "ωB97M-V in C-PCM": 2.7}, "log10_of_the_dilute_rate_constant_from_the_separate_reactants_by_ωB97M-V_L_per_mol_s": 1.9}, {"celsius": 80, "barrier_by_ωB97M-V_kJ_per_mol": 75.1, "log10_of_the_rate_per_second_with_1_mol_per_L_of_etchant": {"ωB97M-V": 1.8, "PBE0-D3(BJ)": 0.4, "r²SCAN-D4": 1.3, "LC-ωPBE-D3(BJ)": -2.7, "ωB97M-V in C-PCM": 3.2}}], "net_reaction": {"about": "That bond's reaction with the neutral reagent, between separate molecules in the continuum with no explicit water, each at 1 mol/L but for water, which is pure. Against eight measured equilibria, ωB97M-V's net reactions are 28 kJ/mol (109%) too favourable for the four in which HF replaces a borate's OH, and 6 (47%) off on average for the rest. Against the NBS tables (Wagman et al., J. Phys. Chem. Ref. Data 11, Suppl. 2, 1982), ωB97M-V in SMD hydrates a lone HF 14 kJ/mol (43%) too weakly, and a water 4 kJ/mol (16%) too strongly, which by itself makes the side with HF too high.", "smiles": "F + O[Si](O)(O)[Si](O)(O)O >> O[SiH](O)O + O[Si](O)(O)F", "free_energy_at_25_C_kJ_per_mol": {"ωB97M-V": -177.5, "PBE0-D3(BJ)": -157.0, "r²SCAN-D4": -174.2, "LC-ωPBE-D3(BJ)": -162.0, "CCSD(T)": -176.5, "ωB97M-V in C-PCM": -179.1}, "energy_without_thermal_terms_by_ωB97M-V_kJ_per_mol": -167.4}, "other_saddles_or_held_points": {"about": "These are the structures' own B3LYP-D4 energies, with no thermal terms, above the reactants' complex. None is on the paths above.", "list": [{"between": ["the reactants' complex", "an adduct"], "is_a_saddle": true, "energy_kJ_per_mol": 65.1, "changing_bonds_ang": ["Si–O 2.24"]}]}, "starts_in_the_search": 8448, "series": ["Si(OH)₃ bound to a substituted Si, in which what changes is the group that leaves", "Si(OH)₃–Si(OH)₃ with each etchant"], "structures_ang": {"the separate cluster": ["O 2.324 0.588 -0.226", "Si 0.877 0.021 -0.774", "O 1.326 -1.467 -1.319", "O 0.245 0.962 -1.968", "Si -0.762 -0.039 0.889", "O -2.054 -0.800 0.209", "O -1.147 1.452 1.476", "O -0.252 -0.780 2.270", "H 2.359 1.477 0.156", "H 0.657 -2.022 -1.749", "H 0.760 1.139 -2.772", "H -2.864 -0.937 0.726", "H -1.498 2.112 0.859", "H 0.029 -1.706 2.223"], "the reactants' complex": ["O -0.001 1.205 1.588", "Si -1.251 1.083 0.524", "O -2.426 0.060 1.044", "O -2.043 2.537 0.543", "Si -0.501 0.536 -1.639", "O -1.608 0.987 -2.789", "O 0.796 1.446 -2.077", "O -0.236 -1.072 -1.808", "F 0.612 -2.435 0.165", "O 3.037 1.085 -0.609", "O 1.981 -0.598 1.267", "O -1.653 -2.486 1.411", "H 0.742 0.548 1.533", "H -2.178 -0.898 1.172", "H -1.537 3.324 0.291", "H -2.470 0.544 -2.774", "H 1.629 1.344 -1.544", "H 0.112 -1.617 -1.035", "H 3.288 1.899 -0.146", "H 2.738 0.468 0.104", "H 1.492 -1.383 0.866", "H 2.474 -0.934 2.030", "H -0.774 -2.525 0.935", "H -2.222 -3.119 0.949"], "saddle 1": ["O 1.653 -2.002 1.579", "Si 0.895 -1.121 0.381", "O 0.402 -2.014 -0.943", "O 2.280 -0.416 -0.323", "Si -0.324 0.768 0.977", "O -0.854 0.659 2.545", "O -1.603 0.961 -0.069", "O 0.474 2.210 0.965", "F -0.889 -1.916 1.278", "O -3.016 -1.374 -0.114", "O 1.989 2.071 -1.338", "O -0.553 1.805 -2.597", "H 1.015 -2.497 2.115", "H -0.392 -2.539 -0.764", "H 2.924 -1.020 -0.723", "H -1.165 -0.235 2.764", "H -2.210 0.182 -0.165", "H 1.048 2.365 0.179", "H -3.807 -1.352 0.446", "H -2.287 -1.713 0.471", "H 2.810 2.553 -1.516", "H 2.253 1.155 -1.065", "H 0.368 1.955 -2.302", "H -1.010 1.514 -1.781"], "intermediate 1": ["O 1.122 1.711 -0.643", "Si 0.650 0.784 0.708", "O 1.331 1.190 2.197", "O -0.794 1.781 0.920", "Si -0.590 -1.195 0.373", "O -2.168 -1.146 0.881", "O -0.530 -1.567 -1.248", "O -0.038 -2.520 1.189", "F 2.142 -0.218 0.428", "O -0.582 0.829 -2.659", "O 2.698 -2.754 1.006", "O -3.186 1.217 -0.119", "H 1.990 1.447 -0.985", "H 0.747 1.752 2.727", "H -0.629 2.737 0.898", "H -2.685 -0.384 0.530", "H -0.566 -0.791 -1.857", "H 0.926 -2.719 1.124", "H 0.040 1.278 -2.040", "H -0.123 0.818 -3.513", "H 3.002 -3.211 0.207", "H 2.666 -1.801 0.760", "H -3.124 1.225 -1.086", "H -2.299 1.538 0.201"], "saddle 2": ["O 0.344 2.030 0.386", "Si 1.199 1.001 1.369", "O 0.384 -0.256 2.025", "O 2.848 0.928 1.266", "Si 1.230 -0.432 -1.316", "O -0.100 0.455 -1.946", "O 0.710 -2.069 -1.476", "O 2.238 -0.196 -2.676", "F 1.172 1.977 2.695", "O -2.483 -0.203 -0.627", "O -0.943 -2.205 0.634", "O -2.395 2.087 0.986", "H 0.169 1.702 -0.523", "H -0.018 -0.974 1.481", "H 3.114 0.373 0.515", "H -0.973 0.211 -1.554", "H 0.375 -2.337 -2.349", "H 3.176 -0.372 -2.508", "H -2.115 -0.940 -0.097", "H -2.523 0.562 -0.008", "H -1.087 -3.058 1.070", "H -0.376 -2.379 -0.160", "H -1.422 2.181 0.880", "H -2.525 1.917 1.932"], "intermediate 2": ["O -1.837 0.237 2.235", "Si -0.238 0.492 2.217", "O 0.139 1.707 1.200", "O 0.673 -0.824 1.968", "Si 0.676 -1.838 -1.789", "O 1.691 -1.244 -0.446", "O -0.791 -2.080 -0.887", "O 0.158 -0.281 -2.359", "F 0.085 0.950 3.732", "O -1.323 1.730 -1.264", "O 2.329 1.401 -0.250", "O -2.776 -0.374 -0.167", "H -2.262 -0.014 1.360", "H 1.014 1.665 0.711", "H 1.036 -1.011 1.053", "H 2.491 -1.782 -0.337", "H -0.905 -2.989 -0.573", "H 0.694 0.051 -3.094", "H -0.883 1.885 -0.404", "H -0.763 1.030 -1.685", "H 3.161 1.468 0.243", "H 2.192 0.430 -0.400", "H -2.458 0.442 -0.619", "H -2.103 -1.048 -0.446"], "saddle 3": ["O 0.794 -0.260 2.196", "Si -0.811 -0.212 2.207", "O -1.480 -1.110 1.009", "O -1.487 1.269 2.180", "Si 1.696 0.245 -0.681", "O 1.567 -1.232 -1.551", "O 3.043 1.040 -1.352", "O 0.516 1.227 -1.435", "F -1.336 -0.830 3.611", "O -0.063 -2.978 -0.245", "O -0.435 3.023 0.422", "O -2.021 0.136 -1.405", "H 1.269 -0.072 1.161", "H 0.563 -2.409 -0.764", "H -1.126 1.934 1.532", "H 1.520 -1.182 -2.521", "H 3.880 0.850 -0.903", "H -0.376 0.807 -1.507", "H -0.944 -1.861 0.620", "H 0.503 -3.521 0.326", "H -0.066 2.457 -0.303", "H -1.105 3.576 -0.006", "H -1.932 -0.327 -0.540", "H -2.171 -0.570 -2.052"], "the products' complex": ["O -1.941 -1.276 -0.492", "Si -1.101 -0.193 -1.431", "O -1.763 1.265 -1.089", "O 0.465 -0.322 -1.282", "Si -0.976 0.543 2.556", "O -0.669 1.693 1.413", "O 0.342 -0.391 2.800", "O -2.305 -0.299 2.084", "F -1.579 -0.456 -2.959", "O 2.109 -0.839 -3.325", "O 1.348 -1.781 0.752", "O 1.650 1.622 0.110", "H -1.323 1.159 3.845", "H -1.509 1.604 -0.200", "H 1.791 2.400 -0.450", "H 0.254 1.769 1.035", "H 0.740 -0.911 2.043", "H -2.286 -0.706 1.186", "H 2.228 0.001 -3.791", "H -1.588 -2.177 -0.421", "H 2.316 -1.740 0.737", "H 1.049 -1.261 -0.051", "H 1.483 -0.627 -2.578", "H 1.268 0.922 -0.494"]}, "run_times": ["search by a learned potential (OrbMol-v2) plus a model of solvation (24 atoms): 790 s on 32 vCPUs (Intel Xeon).", "convergence of saddles, with the descents to their ends, by B3LYP-D4 in C-PCM water, in PySCF, 10 runs (24 atoms): 72 to 716 s each on 8 vCPUs (AMD EPYC, Intel Xeon).", "relaxation of the lowest candidates by B3LYP-D4 in C-PCM water, in PySCF, 4 runs (24 atoms): 391 to 482 s each on 8 vCPUs (AMD EPYC, Intel Xeon).", "vibrations by B3LYP-D4 in C-PCM water, in PySCF, 8 runs (14 to 24 atoms): 167 to 913 s each on 16 vCPUs (AMD EPYC, Intel Xeon).", "search by a learned potential (OrbMol-v2) plus a model of solvation, 2 runs (10 to 14 atoms): 84 to 170 s each on 16 vCPUs (AMD EPYC, Intel Xeon).", "relaxation of the lowest candidates by B3LYP-D4 in C-PCM water, in PySCF, 5 runs (2 to 14 atoms): 12 to 353 s each on 4 vCPUs (AMD EPYC, Intel Xeon).", "vibrations by B3LYP-D4 in C-PCM water, in PySCF, 4 runs (2 to 10 atoms): 7 to 75 s each on 4 vCPUs (AMD EPYC, Intel Xeon).", "search by a learned potential (OrbMol-v2) plus a model of solvation, 3 runs (2 to 8 atoms): 11 to 155 s each on 4 vCPUs (AMD EPYC).", "def2-TZVPD single points in PySCF, in four functionals in SMD water, and in ωB97M-V also in C-PCM and a vacuum, 12 runs (2 to 24 atoms): 11 to 1,119 s each on 4 vCPUs (AMD EPYC, Intel Xeon)."]}